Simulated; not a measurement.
{"formula": "Sr2Ta5O9", "space_group": "P4/mmm", "property": "optical response and colour of a metal", "method": {"name": "r²SCAN", "program": "dft", "known_error": "In our tests on 21 metals, its reflectance near 633 nm missed the measured one by 4 percentage points in the median, but by 19 to 28 in copper, TiN and AuAl₂, and in an earlier test by 38 in VN."}, "notes": ["The spectrum is that of independent particles, without local fields or spin–orbit coupling. The free electrons' damping isn't calculated, but taken as 0.1 eV. The transitions between bands are smeared by 0.1 eV, and their lifetimes, which would smooth peaks and dips, are left out.", "A reflectance is a flat surface's at normal incidence, and the colour is that of its mirror reflection in daylight. They and ε are means over polarisations. The film is free-standing and has that mean ε, and the sunlight is AM1.5G. The sphere is far smaller than the wavelength, and a value for a range is a mean over photon energy. The dip is the lowest clear local minimum from 390 to 750 nm, and its place is only rough.", "The lowest plasmon is taken as the first energy at which ε₁ rises through zero with an ε₂ under 2, or under 5 if that zero is sharp. The strongest peak of energy loss can lie far higher."], "values": {"unscreened_plasma_energy_of_free_electrons_eV": 3.18, "least_unscreened_plasma_energy_over_polarisations_eV": 1.1, "polarisation_of_plasmon_and_onset": "across c", "lowest_plasmon_eV": 0.98, "interband_onset_eV": 0.91, "width_of_clear_window_above_plasmon_eV": 0.0, "reflectance_percent": {"450 nm": 30, "550 nm": 25, "633 nm": 34, "650 nm": 35}, "permittivity_at_633_nm": {"ε1": 0.77, "ε2": 7.2}, "dip_in_reflectance": {"wavelength_nm": 550, "reflectance_percent": 25}, "interband_ε2": {"0.5 eV": 0.92, "0.75 eV": 2.8, "1 eV": 10, "1.25 eV": 11, "1.5 eV": 8.6, "2 eV": 6.3, "3 eV": 5.6, "5 eV": 2.6}, "colour_CIELAB": {"L*": 60, "a*": 6, "b*": -3, "C*": 7}, "sunlight_absorbed_by_an_opaque_piece_percent": 63, "daylight_through_a_10_nm_film_percent": 57, "width_of_hyperbolic_range_eV": 0.62, "absorption_of_a_small_sphere_in_water_um2_per_um3": {"400 to 700 nm": 21, "700 to 1350 nm": 10}, "mean_interband_ε2_from_800_to_2500_nm": 7.0}, "structure": {"cell": {"a": 4.143, "c": 12.004}, "sites": [["Sr", "2g", 0, 0, 0.1714], ["Ta", "1c", 0.5, 0.5, 0], ["Ta", "2e", 0, 0.5, 0.5], ["Ta", "2h", 0.5, 0.5, 0.3366], ["O", "1b", 0, 0, 0.5], ["O", "2f", 0, 0.5, 0], ["O", "2h", 0.5, 0.5, 0.1617], ["O", "4i", 0, 0.5, 0.321]], "relaxed_in": "r²SCAN", "starting_structure": "a calculated one from the Open Quantum Materials Database"}, "ground_state": {"method": "r²SCAN", "program": "dft", "energy_above_hull_meV_per_atom": 48, "magnetic_order": "none"}, "notes_on_the_results": {"notes": ["The free electrons' plasma energy is 3.18 eV (3.8 across c and 1.1 along c). The plasmon is given for light polarised across c, where the crystal conducts best. With the transitions between bands, the lowest plasmon lies at 0.98 eV, where that polarisation's ε₁ rises through zero and ε₂, with the free electrons' part, is 3.0. With such a loss a zero counts only if its width is under a fifth of its energy, and this one's width is 0.14 eV, which depends on the assumed damping. By axis, the lowest plasmons are: 0.98 eV across c and none under 8 eV (a zero at 0.23 eV is too damped) along c.", "Up to 8 eV, the mean ε₂ of the transitions between bands has local peaks of 11 at 1.2 eV, 7.4 at 2.6 eV and 6.4 at 6.3 eV. For light polarised across c, the ε₂ of the transitions between bands first reaches 1 at 0.91 eV. It is over 1 at the plasmon, so no clear window, in which it would stay under 1, opens there.", "At 633 nm, by axis, ε is −0.90 + 9.4i across c and 4.1 + 2.7i along c. Depending on the polarisation, it reflects 43% across c and 16% along c, a contrast of 27 points.", "Between 0.5 and 5 eV, a small sphere of it in water absorbs with its most prominent peak at 0.91 eV, where its cross-section for each volume is 23 μm² per μm³ and ε is −3.4 + 2.9i for the polarisation that absorbs most. The sphere's plasmon needs ε₁ near −3.5 and a small ε₂.", "From 0.3 eV, the lowest energy that is looked at, to 0.92 eV the crystal is hyperbolic: ε₁ is negative for one polarisation and positive for another, and in both larger in size than ε₂. The loss matters least at 0.60 eV, where ε is −27 + 6.6i across c and 18 + 2.3i along c. Its upper end is set by the negative ε₁, and just beyond it ε is −2.5 + 2.9i across c."]}, "run_times": {"this_property": ["r²SCAN single point with independent-particle optics (16 atoms, 288 k-points, 101 empty bands): 40 min on 4 vCPUs (AMD EPYC)."]}}